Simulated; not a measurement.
{"formula": "MgP2O6", "space_group": "C2/c", "property": "vacancy", "of": {"defect": "P vacancy", "site": ["P", "8f", 0.1972, 0.0096, 0.6967], "charge": 0}, "method": {"name": "r²SCAN supercell, relaxed in a fixed cell", "program": "dft", "known_error": "In 25 pure metals the vacancy's energy was 0.3 eV from the measured one on average and up to 1.1 eV off, and five vacancies other than O's in compounds with a gap were 0.2 to 1.1 eV too low; no alloy or metallic compound was checked, and of magnetic compounds only two oxides, whose O vacancies were 0.3 and 0.9 eV too high."}, "notes": ["It is in a supercell of 108 atoms that repeats every 10.0 Å.", "In the compound the chemical potential of P is at most its element's, and wherever it is lower, the vacancy costs less by as much.", "Only the neutral defect was calculated, though in a crystal with a gap a charged one may cost less.", "An element's sites are numbered in the order in which the structure lists them.", "The remaining notes are on the crystal's structure and ground state.", "The gap in r²SCAN is typically 20 to 30% too narrow, by our tests."], "caution": "Some of these results are doubtful; see the notes after them.", "structure": {"cell": {"a": 11.749, "b": 8.261, "c": 9.982, "beta": 119.04}, "sites": [["Mg", "4c", 0.25, 0.25, 0], ["Mg", "4e", 0, 0.5526, 0.25], ["P", "8f", 0.0088, 0.2383, 0.4768], ["P", "8f", 0.1972, 0.0096, 0.6967], ["O", "8f", 0.0289, 0.3809, 0.4033], ["O", "8f", 0.0493, 0.2588, 0.9185], ["O", "8f", 0.0759, 0.1072, 0.1517], ["O", "8f", 0.1444, 0.146, 0.5665], ["O", "8f", 0.2016, 0.4191, 0.8246], ["O", "8f", 0.2333, 0.0795, 0.8474]], "relaxed_in": "r²SCAN", "starting_structure": "a calculated one from the Materials Project"}, "values": {"formation_energy_with_its_atom_put_in_its_element_eV": 11.47, "the_same_with_no_atom_moved_eV": 15.98, "element_as": "black P (space group Cmce; measured enthalpies usually start from red P or else from white P, which lies higher)", "change_of_net_moment_muB": 1.0}, "ground_state": {"method": "r²SCAN", "program": "dft", "energy_above_hull_meV_per_atom": 0, "magnetic_order": "none"}, "notes_on_the_results": {"notes": ["Those differ slightly, which adds to the error of any difference between the runs, and can by itself fail a check.", "Of the sites that DFT relaxed, the cheapest is P2.", "Relaxing moves the nearest atoms: 4 O by between 0.20 Å inwards and 0.13 Å outwards. That counts only the distance from the site, and the whole move is up to 1.77 Å. The distances that shorten by 0.4 Å or more, to under 3.6 Å, are 1 O–O from 2.56 to 1.20 Å, 1 Mg–P from 3.16 to 2.74 Å, 1 Mg–O from 3.30 to 2.35 Å, 1 Mg–O from 4.48 to 2.99 Å, 1 O–P from 3.99 to 3.06 Å, 1 O–O from 3.69 to 2.70 Å and 7 more, which may include new bonds.", "Some of its spins oppose each other, with up to 0.6 μB on one atom. The crystal's gap in r²SCAN is 6.55 eV, and the vacancy leaves 5.0 electrons in it, about 0.6 eV above the valence band (from 0.3 to 0.9 eV in this cell), and 1.0 empty states in it, about 2.0 eV above the valence band, and 2.0 empty states in it, about 3.2 eV above the valence band. Further filled levels lie up to about 0.3 eV above the valence band.", "A learned potential (PET-OMat) gave DFT its first guesses. It also pushed the atoms around this vacancy to look for other minima, and the lowest that it reached in that way led DFT to a higher form. 20 further starting structures for DFT had a new bond or two between the vacancy's anions, or one anion moved into the empty site. One of the second kind gave the lowest form. Also relaxed: P1 from a starting structure with bonded anions, 0.06 eV higher (its largest move is O's 2.67 Å, its shortest new contact is O–O at 1.20 Å and its highest filled level lies about 1.0 eV above the valence band); P1 from a pushed guess, 0.09 eV higher (its largest move is O's 1.91 Å, its shortest new contact is O–O at 1.20 Å and its highest filled level lies about 0.9 eV above the valence band); P2 from a pushed guess, 0.15 eV higher (its largest move is O's 1.60 Å, its shortest new contact is O–O at 1.24 Å and its highest filled level lies about 1.0 eV above the valence band); P1 from a starting structure with an anion in the empty site, 0.15 eV higher; P1 from a starting structure with bonded anions, 0.21 eV higher; P2 from the undistorted crystal, 0.30 eV higher; P2 from a starting structure with an anion in the empty site, 0.43 eV higher; P1 from a starting structure with bonded anions, 0.53 eV higher; P2 from a starting structure with bonded anions, 1.11 eV higher; P1 from a starting structure with bonded anions, 1.41 eV higher; P1 from a starting structure with bonded anions, 1.44 eV higher; P2 from a starting structure with bonded anions, 1.53 eV higher; and 4 more."]}, "run_times": {"this_property": ["The learned potential PET-OMat, relaxations of a supercell with a vacancy (107 atoms, 2 defect positions): 4.3 min on 16 vCPUs (AMD EPYC).", "r²SCAN relaxation in a fixed cell, 49 runs (6 k-points): from 37 s (108 atoms, 6 steps) to 5.7 min (107 atoms, spin-polarised, 32 steps) on 16 vCPUs (AMD EPYC), summing to 74 min.", "r²SCAN single point, 55 runs: from 9 s (36 atoms, 48 k-points) to 1.8 min (107 atoms, 16 k-points, spin-polarised) on 16 vCPUs (AMD EPYC), summing to 39 min.", "r²SCAN single point (36 atoms, 18 k-points): 19 s on 4 vCPUs (AMD EPYC).", "r²SCAN single point (107 atoms, 16 k-points, spin-polarised): 7.4 min on 16 vCPUs (AMD EPYC).", "Together these used 33 vCPU-hours.", "Its runs, timed or not, include those on the perfect crystal, but not any shared ones behind its element's energy."]}}